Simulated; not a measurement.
{"material": "NiP on ZnTe(001)", "family": "metallic compounds on III–V and II–VI semiconductors", "design": {"semiconductor": "ZnTe", "face": "(001)", "contact": "NiP"}, "name": "NiP on ZnTe(001)", "semiconductor": "ZnTe", "semiconductor_face": "(001)", "contact": "NiP", "contact_structure": "relaxed from COD 1537574", "contact_space_group": "Pbca", "spin": "none, so any magnetic order is left out", "terminating_element": null, "segregated_element": null, "method": "Periodic cells of alternating semiconductor and contact, each with two interfaces and its own orientation of the contact, which takes the strain. The learned potential PET-MAD chose each cell's endings and arrangement. Our DFT code then relaxed all but the semiconductor's middle in r²SCAN (PAW, 480 eV). A barrier joins r²SCAN's Fermi level to the bulk's HSE06 band edges through the electrostatic potential in that middle, with spin–orbit coupling in the valence edge. It and the interface energy are means of the cell's two interfaces. The interface energy is against the bulk semiconductor and the strained contact, whose strain energy is the learned potential's, at the chemical potentials given, which are in the middle of any range that is left free, and against the pure element for any added atoms. That with no reservoir has each cell at the potentials that favour it least, of those that the two crystals allow. A relaxation has settled once its forces are under 0.12 eV/Å and the next step promises under 0.03 eV, or once they are under 0.35 eV/Å and two steps have gained under 0.03 eV.", "check_against_measurements": {"summary": "This method failed its comparison with measurements on such contacts. Against 47 published barriers of cleanly laid contacts on III–V crystals, nearly all pure metals and two on an antimony-covered face, it was 0.30 eV off (root mean square), and 0.19 eV too low on average. The difference between two contacts on one crystal was 0.22 eV off, which is worse than the 0.17 eV of predicting none, though the difference between two semiconductors under one metal did beat that. These compounds, the ordered alloys and interface energies are unchecked. So these values are this method's, and aren't known to be a real contact's.", "properties": {}}, "notes": ["every interface is clean and at 0 K; the search lets the outer 3 to 4 Å of each crystal mix, which for a reactive metal can take up most or all of the contact, as that may be only 11 Å thick", "the search is short and can miss the lowest arrangement, and the barriers have no image lowering or band bending", "the k-mesh is shifted to leave out the zone's centre, so states at a band's very edge aren't sampled; a negative barrier means that the Fermi level lies in the band, and its size is rough", "VASP supplied the band edges' small steps from the k-mesh to the true extrema, and the spin–orbit shift", "the comparison with measurements above has no II–VI crystal; in a separate one, electron barriers on ZnS, ZnTe and CdTe were nearly 0.4 eV too low"], "electron_barrier_eV": 1.09, "hole_barrier_eV": 0.87, "hse06_band_gap_eV": 1.96, "interface_energy_J_per_m2": 1.12, "interface_energy_with_no_reservoir_J_per_m2": 1.39, "values_are": "means over the cells", "cells_without_a_result": 0, "barrier_standard_error_eV": 0.08, "barrier_standard_error_is": "from the 0.14 eV by which such a contact's cells usually scatter", "chemical_potentials_against_the_elements_eV": {"Zn": -0.57, "Te": -0.57, "Ni": -0.47, "P": -0.47}, "cells": [{"contact_face": "(011)", "contact_strains_percent": [6.0, -0.4], "area_angstrom2": 93.5, "formula": "Ni53P51Te40Zn45", "electron_barrier_eV": 1.2, "hole_barrier_eV": 0.76, "interface_energy_J_per_m2": 1.19, "k_mesh": [4, 4, 1], "largest_force_eV_per_angstrom": 0.075, "relaxation_settled": true, "thickest_mixed_layer_angstrom": 0.0, "contact_atoms": 104, "contact_atoms_over_3.6_angstrom_from_the_semiconductors": 68, "structure_from_the_learned_potential": {"lattice_angstrom": [[4.324, 8.647, 0.0], [-8.647, 4.324, 0.0], [-2.798, -1.171, 40.148]], "species": ["P", "P", "Ni", "Ni", "P", "Ni", "P", "Ni", "Ni", "P", "P", "Ni", "Ni", "Ni", "P", "Ni", "P", "Ni", "Ni", "P", "P", "Ni", "P", "P", "Zn", "Zn", "Zn", "Zn", "Zn", "Te", "Te", "Te", "Te", "Te", "Zn", "Zn", "Zn", "Zn", "Zn", "Te", "Te", "Te", "Te", "Te", "Zn", "Zn", "Zn", "Zn", "Zn", "Te", "Te", "Te", "Te", "Te", "Zn", "Zn", "Zn", "Zn", "Zn", "Te", "Te", "Te", "Te", "Te", "Zn", "Zn", "Zn", "Zn", "Zn", "Te", "Te", "Te", "Te", "Te", "Zn", "Zn", "Zn", "Zn", "Zn", "Te", "Te", "Te", "Te", "Te", "Zn", "Zn", "Zn", "Zn", "Zn", "Te", "Te", "Te", "Te", "Te", "Zn", "Zn", "Zn", "Zn", "Zn", "Te", "Te", "Te", "Te", "Te", "Zn", "Zn", "Zn", "Zn", "Zn", "P", "Ni", "P", "Ni", "Ni", "P", "Ni", "Ni", "P", "P", "Ni", "Ni", "Ni", "Ni", "P", "P", "P", "Ni", "Ni", "P", "Ni", "P", "P", "Ni", "P", "P", "Ni", "Ni", "Ni", "Ni", "P", "P", "P", "P", "Ni", "Ni", "P", "P", "Ni", "Ni", "Ni", "Ni", "P", "P", "Ni", "Ni", "P", "P", "P", "P", "Ni", "Ni", "P", "P", "Ni", "Ni", "Ni", "Ni", "P", "P", "Ni", "Ni", "P", "P", "P", "P", "Ni", "Ni", "P", "P", "Ni", "Ni", "Ni", "Ni", "P", "P", "Ni", "Ni", "P", "P"], "cartesian_positions_angstrom": [[-5.214, 6.423, -15.197], [-0.878, 4.279, -15.11], [-5.399, 9.596, -15.18], [-1.063, 7.357, -15.031], [-1.812, 9.386, -14.82], [-3.546, 7.864, -14.819], [2.584, 7.362, -14.757], [0.806, 5.761, -14.681], [-2.842, 3.936, -14.239], [-7.321, 4.124, -14.143], [-2.97, 1.653, -14.278], [-7.101, 6.348, -14.094], [-0.981, 2.299, -13.815], [-5.093, 4.74, -13.723], [1.959, 4.176, -13.646], [-1.861, 11.119, -13.559], [-3.169, 6.05, -13.53], [-0.253, 9.27, -13.267], [-4.462, 11.351, -13.165], [-4.621, 9.127, -13.094], [0.195, 7.13, -12.957], [2.174, 8.652, -12.952], [-4.266, 2.88, -12.668], [-0.016, 0.79, -12.585], [2.205, 6.411, -11.643], [-1.812, 6.57, -11.648], [-6.859, 6.321, -11.484], [-2.729, 10.774, -11.381], [-2.382, 2.247, -11.346], [2.103, 4.248, -10.014], [-2.197, 8.611, -9.977], [-2.046, 4.444, -9.958], [2.14, 8.653, -9.916], [-6.432, 4.262, -9.846], [-4.369, 8.597, -8.451], [-0.048, 8.676, -8.409], [-4.216, 4.339, -8.412], [-8.627, 4.342, -8.379], [0.036, 4.335, -8.37], [0.011, 10.824, -6.884], [-4.322, 6.484, -6.878], [-4.337, 10.778, -6.911], [-0.0, 2.175, -6.86], [0.002, 6.51, -6.877], [2.162, 6.486, -5.35], [-2.162, 2.162, -5.35], [-2.162, 6.486, -5.35], [-2.162, 10.809, -5.35], [-6.486, 6.486, -5.35], [2.162, 8.647, -3.822], [-2.162, 4.324, -3.822], [-2.162, 8.647, -3.822], [-6.486, 4.324, -3.822], [-6.486, 8.647, -3.822], [-4.324, 8.647, -2.293], [0.0, 0.0, -2.293], [0.0, 4.324, -2.293], [0.0, 8.647, -2.293], [-4.324, 4.324, -2.293], [-4.324, 10.809, -0.764], [0.0, 2.162, -0.764], [0.0, 6.486, -0.764], [0.0, 10.809, -0.764], [-4.324, 6.486, -0.764], [-2.162, 6.486, 0.764], [-2.162, 10.809, 0.764], [-6.486, 6.486, 0.764], [2.162, 6.486, 0.764], [-2.162, 2.162, 0.764], [-2.162, 8.647, 2.293], [-6.486, 4.324, 2.293], [-6.486, 8.647, 2.293], [2.162, 8.647, 2.293], [-2.162, 4.324, 2.293], [0.0, 4.324, 3.822], [0.0, 8.647, 3.822], [-4.324, 4.324, 3.822], [-4.324, 8.647, 3.822], [-8.647, 4.324, 3.822], [0.0, 6.486, 5.35], [0.0, 10.809, 5.35], [-4.324, 6.486, 5.35], [-4.324, 10.809, 5.35], [0.0, 2.162, 5.35], [-6.492, 6.506, 6.866], [2.166, 6.463, 6.851], [-2.162, 2.171, 6.888], [-2.164, 6.492, 6.862], [-2.158, 10.776, 6.878], [-6.522, 4.327, 8.37], [2.161, 8.607, 8.38], [-2.106, 4.357, 8.415], [2.145, 4.335, 8.417], [-2.192, 8.615, 8.441], [-4.329, 4.488, 9.802], [0.012, 8.394, 9.907], [4.304, 8.639, 9.915], [-4.37, 8.642, 9.965], [0.031, 4.384, 10.023], [-0.01, 10.799, 11.073], [0.035, 2.124, 11.456], [-4.425, 6.51, 11.508], [-4.451, 10.845, 11.566], [0.134, 6.43, 11.698], [-2.091, 10.544, 12.554], [-2.298, 2.1, 12.6], [-2.202, 6.624, 12.924], [-6.56, 6.239, 13.173], [2.471, 6.513, 13.763], [-1.678, 8.698, 14.149], [-3.817, 11.678, 14.386], [-6.041, 4.386, 14.587], [-3.829, 3.511, 14.622], [0.413, 9.394, 14.718], [-1.973, 2.282, 14.842], [2.791, 8.796, 14.796], [-1.574, 10.848, 14.852], [-2.747, 5.466, 14.977], [1.669, 3.371, 15.033], [-3.294, 7.657, 15.54], [0.958, 5.428, 15.599], [-0.872, 7.208, 15.692], [-5.318, 9.219, 15.604], [1.224, 7.669, 15.738], [-3.316, 9.978, 15.73], [-4.247, 12.811, 16.185], [-0.235, 3.017, 16.186], [-4.551, 5.231, 16.27], [0.026, 10.737, 16.371], [-6.969, 5.656, 16.608], [-1.053, 5.096, 16.445], [-5.278, 7.255, 16.59], [-2.64, 3.464, 16.825], [-2.051, 8.063, 17.394], [2.276, 5.872, 17.375], [2.547, 8.262, 17.531], [-1.838, 10.489, 17.519], [0.058, 8.778, 17.621], [-4.29, 10.902, 17.603], [-5.936, 4.099, 17.84], [-1.558, 1.871, 17.877], [-3.708, 4.776, 18.362], [0.637, 2.603, 18.273], [-5.323, 8.541, 18.468], [-1.001, 6.396, 18.413], [-3.304, 9.384, 18.957], [1.011, 7.242, 18.982], [-3.382, 7.005, 18.95], [0.942, 4.863, 18.917], [-7.011, 5.259, 19.423], [-2.675, 3.081, 19.45], [-0.142, 10.145, 19.48], [-4.485, 12.312, 19.461], [-5.1, 3.638, 19.878], [-0.762, 1.475, 19.899], [-5.345, 6.781, 19.96], [-1.016, 4.632, 19.94], [-1.76, 6.834, 20.538], [-6.096, 9.008, 20.541], [-2.031, 10.062, 20.681], [2.302, 7.902, 20.722], [-2.674, 12.184, 21.05], [1.668, 10.032, 21.08], [-0.127, 8.415, 21.081], [-4.469, 10.58, 21.068], [-3.711, 6.67, 21.632], [0.612, 4.514, 21.584], [-3.912, 4.271, 21.709], [0.434, 2.11, 21.686], [-1.822, 5.032, 22.005], [-6.137, 7.176, 22.01], [-3.455, 8.914, 22.13], [0.878, 6.756, 22.203], [-1.218, 9.622, 22.719], [3.107, 7.439, 22.768], [-7.168, 4.846, 22.9], [-2.831, 2.726, 22.928], [-5.081, 5.612, 23.286], [-0.741, 3.465, 23.185], [-5.269, 3.213, 23.301], [-0.963, 1.034, 23.248], [-4.516, 10.064, 23.82], [-0.189, 7.997, 23.859], [-2.033, 6.31, 23.841], [-6.336, 8.521, 23.776], [-2.668, 8.402, 24.125], [1.71, 6.338, 24.265], [-2.911, 11.646, 24.302], [1.457, 9.575, 24.343]]}, "structure_relaxed_in_r2scan": {"lattice_angstrom": [[4.324, 8.647, 0.0], [-8.647, 4.324, 0.0], [-2.776, -1.133, 40.188]], "species": ["P", "P", "Ni", "Ni", "P", "Ni", "P", "Ni", "Ni", "P", "P", "Ni", "Ni", "Ni", "P", "Ni", "P", "Ni", "Ni", "P", "P", "Ni", "P", "P", "Zn", "Zn", "Zn", "Zn", "Zn", "Te", "Te", "Te", "Te", "Te", "Zn", "Zn", "Zn", "Zn", "Zn", "Te", "Te", "Te", "Te", "Te", "Zn", "Zn", "Zn", "Zn", "Zn", "Te", "Te", "Te", "Te", "Te", "Zn", "Zn", "Zn", "Zn", "Zn", "Te", "Te", "Te", "Te", "Te", "Zn", "Zn", "Zn", "Zn", "Zn", "Te", "Te", "Te", "Te", "Te", "Zn", "Zn", "Zn", "Zn", "Zn", "Te", "Te", "Te", "Te", "Te", "Zn", "Zn", "Zn", "Zn", "Zn", "Te", "Te", "Te", "Te", "Te", "Zn", "Zn", "Zn", "Zn", "Zn", "Te", "Te", "Te", "Te", "Te", "Zn", "Zn", "Zn", "Zn", "Zn", "P", "Ni", "P", "Ni", "Ni", "P", "Ni", "Ni", "P", "P", "Ni", "Ni", "Ni", "Ni", "P", "P", "P", "Ni", "Ni", "P", "Ni", "P", "P", "Ni", "P", "P", "Ni", "Ni", "Ni", "Ni", "P", "P", "P", "P", "Ni", "Ni", "P", "P", "Ni", "Ni", "Ni", "Ni", "P", "P", "Ni", "Ni", "P", "P", "P", "P", "Ni", "Ni", "P", "P", "Ni", "Ni", "Ni", "Ni", "P", "P", "Ni", "Ni", "P", "P", "P", "P", "Ni", "Ni", "P", "P", "Ni", "Ni", "Ni", "Ni", "P", "P", "Ni", "Ni", "P", "P"], "cartesian_positions_angstrom": [[-5.198, 6.438, -15.239], [-0.882, 4.303, -15.118], [-5.416, 9.551, -15.187], [-1.102, 7.336, -15.046], [-1.8, 9.389, -14.833], [-3.549, 7.875, -14.776], [2.605, 7.36, -14.742], [0.801, 5.8, -14.637], [-2.854, 3.95, -14.237], [-7.338, 4.15, -14.12], [-2.963, 1.667, -14.272], [-7.099, 6.352, -14.083], [-0.977, 2.344, -13.806], [-5.106, 4.791, -13.713], [1.936, 4.21, -13.596], [-1.864, 11.132, -13.582], [-3.162, 6.066, -13.477], [-0.246, 9.267, -13.303], [-4.454, 11.377, -13.134], [-4.648, 9.154, -13.074], [0.145, 7.13, -12.927], [2.19, 8.678, -12.942], [-4.265, 2.882, -12.677], [-0.013, 0.81, -12.559], [2.219, 6.403, -11.64], [-1.813, 6.537, -11.603], [-6.669, 6.281, -11.577], [-2.691, 10.785, -11.395], [-2.377, 2.246, -11.359], [2.112, 4.23, -10.011], [-2.224, 8.618, -9.976], [-2.034, 4.412, -9.937], [2.13, 8.642, -9.918], [-6.426, 4.265, -9.849], [-4.384, 8.595, -8.446], [-0.068, 8.678, -8.427], [-4.217, 4.324, -8.41], [-8.626, 4.34, -8.394], [0.062, 4.32, -8.366], [0.012, 10.814, -6.874], [-4.323, 6.475, -6.87], [-4.339, 10.782, -6.905], [-0.002, 2.162, -6.852], [0.003, 6.509, -6.881], [2.162, 6.486, -5.35], [-2.162, 2.162, -5.35], [-2.162, 6.486, -5.35], [-2.162, 10.809, -5.35], [-6.486, 6.486, -5.35], [2.162, 8.647, -3.822], [-2.162, 4.324, -3.822], [-2.162, 8.647, -3.822], [-6.486, 4.324, -3.822], [-6.486, 8.647, -3.822], [-4.324, 8.647, -2.293], [0.0, 0.0, -2.293], [0.0, 4.324, -2.293], [0.0, 8.647, -2.293], [-4.324, 4.324, -2.293], [-4.324, 10.809, -0.764], [0.0, 2.162, -0.764], [0.0, 6.486, -0.764], [0.0, 10.809, -0.764], [-4.324, 6.486, -0.764], [-2.162, 6.486, 0.764], [-2.162, 10.809, 0.764], [-6.486, 6.486, 0.764], [2.162, 6.486, 0.764], [-2.162, 2.162, 0.764], [-2.162, 8.647, 2.293], [-6.486, 4.324, 2.293], [-6.486, 8.647, 2.293], [2.162, 8.647, 2.293], [-2.162, 4.324, 2.293], [0.0, 4.324, 3.822], [0.0, 8.647, 3.822], [-4.324, 4.324, 3.822], [-4.324, 8.647, 3.822], [-8.647, 4.324, 3.822], [0.0, 6.486, 5.35], [0.0, 10.809, 5.35], [-4.324, 6.486, 5.35], [-4.324, 10.809, 5.35], [0.0, 2.162, 5.35], [-6.494, 6.508, 6.867], [2.168, 6.465, 6.854], [-2.166, 2.168, 6.891], [-2.165, 6.489, 6.863], [-2.157, 10.774, 6.883], [-6.522, 4.328, 8.354], [2.156, 8.607, 8.372], [-2.108, 4.355, 8.407], [2.143, 4.339, 8.41], [-2.196, 8.61, 8.432], [-4.332, 4.485, 9.795], [0.006, 8.379, 9.905], [4.303, 8.642, 9.902], [-4.373, 8.639, 9.963], [0.026, 4.398, 10.018], [-0.036, 10.791, 11.047], [0.036, 2.128, 11.429], [-4.444, 6.507, 11.494], [-4.474, 10.855, 11.534], [0.122, 6.427, 11.692], [-2.116, 10.556, 12.544], [-2.316, 2.145, 12.556], [-2.226, 6.662, 12.9], [-6.58, 6.222, 13.169], [2.554, 6.508, 13.823], [-1.667, 8.707, 14.116], [-3.766, 11.75, 14.313], [-6.011, 4.385, 14.578], [-3.804, 3.553, 14.64], [0.434, 9.399, 14.669], [-2.003, 2.27, 14.79], [2.806, 8.809, 14.831], [-1.561, 10.854, 14.835], [-2.746, 5.497, 14.957], [1.67, 3.363, 15.032], [-3.297, 7.667, 15.554], [0.964, 5.417, 15.614], [-0.884, 7.179, 15.644], [-5.318, 9.192, 15.592], [1.205, 7.69, 15.723], [-3.343, 10.027, 15.68], [-4.218, 12.776, 16.175], [-0.267, 2.981, 16.159], [-4.555, 5.22, 16.278], [0.036, 10.717, 16.344], [-6.971, 5.639, 16.612], [-1.059, 5.095, 16.458], [-5.287, 7.25, 16.593], [-2.646, 3.467, 16.833], [-2.039, 8.043, 17.388], [2.304, 5.848, 17.37], [2.554, 8.245, 17.5], [-1.825, 10.482, 17.496], [0.082, 8.775, 17.629], [-4.264, 10.912, 17.609], [-5.905, 4.08, 17.841], [-1.558, 1.857, 17.886], [-3.692, 4.756, 18.36], [0.635, 2.561, 18.262], [-5.318, 8.519, 18.499], [-0.989, 6.388, 18.442], [-3.281, 9.371, 18.93], [1.03, 7.231, 18.966], [-3.375, 6.988, 18.964], [0.951, 4.848, 18.904], [-7.005, 5.208, 19.42], [-2.668, 3.048, 19.463], [-0.153, 10.121, 19.498], [-4.503, 12.275, 19.489], [-5.079, 3.63, 19.885], [-0.743, 1.455, 19.908], [-5.344, 6.764, 19.988], [-1.011, 4.63, 19.96], [-1.773, 6.832, 20.546], [-6.097, 9.016, 20.542], [-2.051, 10.015, 20.69], [2.272, 7.854, 20.744], [-2.664, 12.162, 21.044], [1.673, 10.015, 21.07], [-0.145, 8.41, 21.095], [-4.474, 10.579, 21.112], [-3.732, 6.642, 21.632], [0.602, 4.495, 21.571], [-3.899, 4.261, 21.741], [0.446, 2.1, 21.712], [-1.808, 5.075, 22.042], [-6.13, 7.226, 22.035], [-3.448, 8.897, 22.168], [0.886, 6.755, 22.265], [-1.208, 9.639, 22.719], [3.124, 7.474, 22.782], [-7.157, 4.806, 22.894], [-2.828, 2.684, 22.926], [-5.084, 5.652, 23.3], [-0.738, 3.487, 23.196], [-5.223, 3.28, 23.36], [-0.918, 1.094, 23.334], [-4.504, 10.071, 23.854], [-0.17, 7.992, 23.884], [-2.028, 6.325, 23.891], [-6.333, 8.553, 23.819], [-2.62, 8.457, 24.154], [1.76, 6.404, 24.326], [-2.884, 11.661, 24.356], [1.478, 9.591, 24.385]]}}, {"contact_face": "(010)", "contact_strains_percent": [2.5, -6.0], "area_angstrom2": 112.2, "formula": "Ni80P80Te48Zn54", "electron_barrier_eV": 1.05, "hole_barrier_eV": 0.91, "interface_energy_J_per_m2": 1.12, "rough_electron_barriers_at_the_semiconductors_upper_and_lower_faces_from_the_field_in_its_middle_eV": [1.13, 0.96], "k_mesh": [4, 2, 1], "largest_force_eV_per_angstrom": 0.093, "relaxation_settled": true, "thickest_mixed_layer_angstrom": 0.0, "contact_atoms": 160, "contact_atoms_over_3.6_angstrom_from_the_semiconductors": 121, "structure_from_the_learned_potential": {"lattice_angstrom": [[4.324, 8.647, 0.0], [-8.647, 8.647, 0.0], [-3.107, 4.431, 44.046]], "species": ["P", "P", "P", "P", "P", "P", "P", "P", "Ni", "Ni", "Ni", "Ni", "Ni", "Ni", "Ni", "Ni", "Ni", "Ni", "Ni", "Ni", "Ni", "Ni", "Ni", "Ni", "P", "P", "P", "P", "P", "P", "P", "P", "Zn", "Zn", "Zn", "Zn", "Zn", "Zn", "Te", "Te", "Te", "Te", "Te", "Te", "Zn", "Zn", "Zn", "Zn", "Zn", "Zn", "Te", "Te", "Te", "Te", "Te", "Te", "Zn", "Zn", "Zn", "Zn", "Zn", "Zn", "Te", "Te", "Te", "Te", "Te", "Te", "Zn", "Zn", "Zn", "Zn", "Zn", "Zn", "Te", "Te", "Te", "Te", "Te", "Te", "Zn", "Zn", "Zn", "Zn", "Zn", "Zn", "Te", "Te", "Te", "Te", "Te", "Te", "Zn", "Zn", "Zn", "Zn", "Zn", "Zn", "Te", "Te", "Te", "Te", "Te", "Te", "Zn", "Zn", "Zn", "Zn", "Zn", "Zn", "Te", "Te", "Te", "Te", "Te", "Te", "Zn", "Zn", "Zn", "Zn", "Zn", "Zn", "Te", "Te", "Te", "Te", "Te", "Te", "Zn", "Zn", "Zn", "Zn", "Zn", "Zn", "P", "P", "P", "P", "P", "P", "P", "Ni", "P", "Ni", "Ni", "Ni", "Ni", "Ni", "Ni", "Ni", "Ni", "Ni", "Ni", "Ni", "Ni", "Ni", "Ni", "Ni", "P", "P", "P", "P", "P", "P", "P", "P", "P", "P", "P", "P", "P", "P", "P", "P", "Ni", "Ni", "Ni", "Ni", "Ni", "Ni", "Ni", "Ni", "Ni", "Ni", "Ni", "Ni", "Ni", "Ni", "Ni", "Ni", "P", "P", "P", "P", "P", "P", "P", "P", "P", "P", "P", "P", "P", "P", "P", "P", "Ni", "Ni", "Ni", "Ni", "Ni", "Ni", "Ni", "Ni", "Ni", "Ni", "Ni", "Ni", "Ni", "Ni", "Ni", "Ni", "P", "P", "P", "P", "P", "P", "P", "P", "P", "P", "P", "P", "P", "P", "P", "P", "Ni", "Ni", "Ni", "Ni", "Ni", "Ni", "Ni", "Ni", "Ni", "Ni", "Ni", "Ni", "Ni", "Ni", "Ni", "Ni", "P", "P", "P", "P", "P", "P", "P", "P"], "cartesian_positions_angstrom": [[-4.73, 5.313, -15.246], [-2.567, 9.691, -15.226], [0.686, 3.162, -15.098], [2.843, 7.575, -15.112], [-3.645, 12.631, -15.118], [-0.35, 6.188, -15.086], [1.756, 10.49, -15.068], [-5.812, 8.299, -15.083], [-2.637, 6.206, -15.112], [-0.496, 10.61, -14.948], [-5.876, 12.743, -14.888], [-4.177, 14.7, -14.918], [-6.333, 10.356, -14.911], [-8.076, 8.493, -14.816], [-0.975, 8.215, -14.858], [-3.143, 3.878, -14.755], [-2.101, 13.633, -13.862], [-4.274, 9.319, -13.844], [1.097, 7.272, -13.754], [-4.798, 6.895, -13.767], [-1.076, 2.934, -13.723], [0.632, 4.839, -13.71], [-2.692, 11.261, -13.724], [2.752, 9.205, -13.608], [2.681, 5.792, -13.496], [-2.736, 15.666, -13.503], [-2.788, 7.772, -13.501], [-1.601, 5.004, -13.455], [0.478, 9.308, -13.37], [-4.898, 11.341, -13.366], [0.506, 1.506, -13.326], [-0.657, 12.083, -13.265], [1.837, 10.771, -11.758], [-6.518, 10.788, -11.65], [-2.173, 6.427, -11.558], [-1.904, 10.86, -11.455], [2.218, 6.485, -11.347], [-6.401, 6.536, -11.342], [-2.329, 4.248, -9.989], [2.263, 8.672, -9.959], [-2.01, 8.637, -9.973], [2.031, 4.25, -9.965], [-6.346, 8.731, -9.934], [-2.24, 13.023, -9.879], [-0.14, 4.289, -8.445], [-8.555, 8.664, -8.409], [-4.183, 8.678, -8.41], [-4.446, 12.981, -8.401], [0.105, 8.621, -8.382], [-0.063, 12.987, -8.348], [-0.004, 2.162, -6.881], [-0.006, 6.449, -6.898], [-0.0, 10.796, -6.878], [-4.314, 6.52, -6.882], [-4.315, 10.824, -6.884], [-4.328, 15.145, -6.894], [-6.486, 6.486, -5.35], [-6.486, 10.809, -5.35], [2.162, 6.486, -5.35], [-2.162, 2.162, -5.35], [-2.162, 6.486, -5.35], [-2.162, 10.809, -5.35], [-6.486, 8.647, -3.822], [-6.486, 12.971, -3.822], [2.162, 8.647, -3.822], [-2.162, 4.324, -3.822], [-2.162, 8.647, -3.822], [-2.162, 12.971, -3.822], [-4.324, 4.324, -2.293], [-4.324, 8.647, -2.293], [-4.324, 12.971, -2.293], [4.324, 8.647, -2.293], [0.0, 4.324, -2.293], [0.0, 8.647, -2.293], [-4.324, 6.486, -0.764], [-4.324, 10.809, -0.764], [-4.324, 15.133, -0.764], [0.0, 2.162, -0.764], [0.0, 6.486, -0.764], [0.0, 10.809, -0.764], [-2.162, 2.162, 0.764], [-2.162, 6.486, 0.764], [-2.162, 10.809, 0.764], [-6.486, 6.486, 0.764], [-6.486, 10.809, 0.764], [2.162, 6.486, 0.764], [-2.162, 4.324, 2.293], [-2.162, 8.647, 2.293], [-2.162, 12.971, 2.293], [-6.486, 8.647, 2.293], [-6.486, 12.971, 2.293], [2.162, 8.647, 2.293], [4.324, 8.647, 3.822], [0.0, 4.324, 3.822], [0.0, 8.647, 3.822], [0.0, 12.971, 3.822], [-4.324, 8.647, 3.822], [-4.324, 12.971, 3.822], [0.0, 2.162, 5.35], [0.0, 6.486, 5.35], [0.0, 10.809, 5.35], [-4.324, 6.486, 5.35], [-4.324, 10.809, 5.35], [-4.324, 15.133, 5.35], [-6.485, 6.498, 6.871], [-6.484, 10.81, 6.876], [2.164, 6.486, 6.861], [2.162, 10.796, 6.879], [-2.166, 6.475, 6.866], [-2.162, 10.801, 6.874], [-2.202, 12.976, 8.389], [-2.159, 4.319, 8.399], [2.153, 4.338, 8.399], [-2.138, 8.628, 8.404], [2.151, 8.621, 8.416], [-6.47, 8.652, 8.423], [-0.034, 12.907, 9.868], [-0.003, 0.025, 9.915], [0.01, 4.365, 9.926], [-4.285, 8.693, 9.928], [-4.355, 12.981, 9.931], [-0.003, 8.55, 9.967], [-4.272, 6.434, 11.396], [0.026, 10.757, 11.415], [-0.061, 2.2, 11.434], [-4.266, 10.849, 11.474], [-4.334, 15.176, 11.509], [-0.024, 6.426, 11.589], [-2.112, 15.011, 12.852], [-6.516, 10.651, 12.895], [-2.153, 2.66, 13.067], [2.146, 6.634, 13.12], [-2.282, 5.96, 13.117], [-1.971, 10.895, 13.144], [-7.723, 9.686, 14.844], [-0.333, 11.791, 14.886], [1.841, 8.294, 14.867], [-0.264, 3.964, 14.912], [-2.452, 7.524, 14.968], [-3.448, 10.53, 15.009], [-5.697, 14.021, 15.009], [-2.538, 4.098, 15.0], [-5.726, 6.154, 15.045], [-5.698, 10.572, 15.236], [-0.414, 8.444, 15.227], [1.256, 10.349, 15.253], [-3.647, 14.956, 15.298], [-0.893, 6.002, 15.283], [-4.142, 12.541, 15.409], [-6.284, 8.19, 15.416], [3.332, 9.381, 16.259], [-4.218, 7.173, 16.43], [-4.663, 4.752, 16.401], [1.155, 5.024, 16.421], [0.727, 2.599, 16.431], [-2.069, 11.533, 16.539], [-2.524, 9.136, 16.503], [2.853, 7.027, 16.545], [-1.546, 2.8, 16.534], [0.595, 7.082, 16.554], [-2.623, 13.585, 16.646], [-4.771, 9.231, 16.674], [-2.609, 5.657, 16.655], [-0.442, 10.056, 16.687], [-5.896, 12.188, 16.706], [-3.72, 16.583, 16.737], [-5.252, 6.852, 18.469], [-3.117, 11.164, 18.518], [0.144, 4.699, 18.45], [2.339, 8.994, 18.367], [-2.13, 8.239, 18.506], [0.027, 12.557, 18.457], [-5.37, 14.73, 18.512], [-7.547, 10.417, 18.488], [-5.218, 10.254, 18.594], [-3.048, 14.595, 18.565], [0.19, 8.099, 18.493], [-1.976, 3.769, 18.512], [-6.919, 8.35, 18.642], [-4.777, 12.659, 18.63], [-1.521, 6.167, 18.62], [0.674, 10.49, 18.616], [-3.535, 7.156, 19.948], [-1.368, 11.484, 19.943], [1.858, 5.018, 19.961], [-0.319, 0.691, 19.925], [-0.908, 13.879, 19.996], [-3.073, 9.552, 20.046], [0.143, 3.096, 19.987], [2.309, 7.428, 19.982], [-4.025, 15.918, 20.089], [-6.201, 11.593, 20.089], [-2.926, 5.086, 20.066], [-0.75, 9.415, 20.063], [-5.193, 8.645, 20.135], [-3.034, 12.98, 20.122], [0.203, 6.516, 20.1], [-1.96, 2.193, 20.119], [-2.491, 7.589, 21.952], [-0.332, 11.909, 21.956], [-5.734, 14.061, 21.956], [-7.904, 9.735, 21.944], [-5.622, 6.178, 21.989], [-3.47, 10.507, 22.012], [-0.233, 4.024, 21.984], [1.934, 8.352, 21.982], [-3.618, 14.975, 22.064], [-5.788, 10.647, 22.06], [-2.539, 4.165, 22.062], [-0.376, 8.493, 22.062], [-6.244, 8.245, 22.133], [-4.076, 12.574, 22.133], [-0.842, 6.093, 22.125], [1.32, 10.417, 22.14], [-4.206, 7.255, 23.438], [-2.047, 11.582, 23.448], [1.183, 5.097, 23.441], [3.351, 9.422, 23.446], [-2.507, 9.177, 23.529], [-4.67, 4.859, 23.529], [2.897, 7.022, 23.496], [0.728, 2.695, 23.494], [-4.821, 9.32, 23.576], [-2.655, 13.65, 23.58], [0.581, 7.164, 23.576], [-1.585, 2.844, 23.592], [-3.634, 16.576, 23.622], [-5.804, 12.256, 23.603], [-2.554, 5.764, 23.63], [-0.398, 10.086, 23.631], [-5.242, 6.829, 25.462], [-3.085, 11.161, 25.463], [0.126, 4.677, 25.449], [2.286, 9.001, 25.44], [-2.137, 8.237, 25.524], [0.036, 12.568, 25.522], [-5.343, 14.728, 25.466], [-7.521, 10.398, 25.464], [-5.196, 10.249, 25.552], [-3.032, 14.576, 25.564], [0.174, 8.094, 25.563], [-1.987, 3.775, 25.591], [-6.887, 8.333, 25.636], [-4.74, 12.657, 25.596], [-1.528, 6.171, 25.65], [0.631, 10.494, 25.638], [-3.559, 7.175, 27.01], [-1.376, 11.494, 26.988], [1.871, 5.006, 26.901], [-0.296, 0.66, 26.903], [-0.922, 13.897, 27.05], [-3.081, 9.579, 27.039], [0.154, 3.063, 27.024], [2.324, 7.393, 27.0], [-3.993, 15.894, 27.061], [-6.181, 11.594, 27.005], [-2.914, 5.097, 27.14], [-0.757, 9.41, 27.112], [-5.224, 8.7, 27.191], [-3.049, 12.985, 27.134], [0.206, 6.482, 27.102], [-1.962, 2.141, 27.093]]}, "structure_relaxed_in_r2scan": {"lattice_angstrom": [[4.324, 8.647, 0.0], [-8.647, 8.647, 0.0], [-3.09, 4.409, 44.081]], "species": ["P", "P", "P", "P", "P", "P", "P", "P", "Ni", "Ni", "Ni", "Ni", "Ni", "Ni", "Ni", "Ni", "Ni", "Ni", "Ni", "Ni", "Ni", "Ni", "Ni", "Ni", "P", "P", "P", "P", "P", "P", "P", "P", "Zn", "Zn", "Zn", "Zn", "Zn", "Zn", "Te", "Te", "Te", "Te", "Te", "Te", "Zn", "Zn", "Zn", "Zn", "Zn", "Zn", "Te", "Te", "Te", "Te", "Te", "Te", "Zn", "Zn", "Zn", "Zn", "Zn", "Zn", "Te", "Te", "Te", "Te", "Te", "Te", "Zn", "Zn", "Zn", "Zn", "Zn", "Zn", "Te", "Te", "Te", "Te", "Te", "Te", "Zn", "Zn", "Zn", "Zn", "Zn", "Zn", "Te", "Te", "Te", "Te", "Te", "Te", "Zn", "Zn", "Zn", "Zn", "Zn", "Zn", "Te", "Te", "Te", "Te", "Te", "Te", "Zn", "Zn", "Zn", "Zn", "Zn", "Zn", "Te", "Te", "Te", "Te", "Te", "Te", "Zn", "Zn", "Zn", "Zn", "Zn", "Zn", "Te", "Te", "Te", "Te", "Te", "Te", "Zn", "Zn", "Zn", "Zn", "Zn", "Zn", "P", "P", "P", "P", "P", "P", "P", "Ni", "P", "Ni", "Ni", "Ni", "Ni", "Ni", "Ni", "Ni", "Ni", "Ni", "Ni", "Ni", "Ni", "Ni", "Ni", "Ni", "P", "P", "P", "P", "P", "P", "P", "P", "P", "P", "P", "P", "P", "P", "P", "P", "Ni", "Ni", "Ni", "Ni", "Ni", "Ni", "Ni", "Ni", "Ni", "Ni", "Ni", "Ni", "Ni", "Ni", "Ni", "Ni", "P", "P", "P", "P", "P", "P", "P", "P", "P", "P", "P", "P", "P", "P", "P", "P", "Ni", "Ni", "Ni", "Ni", "Ni", "Ni", "Ni", "Ni", "Ni", "Ni", "Ni", "Ni", "Ni", "Ni", "Ni", "Ni", "P", "P", "P", "P", "P", "P", "P", "P", "P", "P", "P", "P", "P", "P", "P", "P", "Ni", "Ni", "Ni", "Ni", "Ni", "Ni", "Ni", "Ni", "Ni", "Ni", "Ni", "Ni", "Ni", "Ni", "Ni", "Ni", "P", "P", "P", "P", "P", "P", "P", "P"], "cartesian_positions_angstrom": [[-4.714, 5.314, -15.224], [-2.547, 9.708, -15.202], [0.707, 3.184, -15.085], [2.877, 7.576, -15.098], [-3.618, 12.634, -15.121], [-0.346, 6.182, -15.087], [1.76, 10.491, -15.09], [-5.802, 8.31, -15.1], [-2.615, 6.212, -15.11], [-0.477, 10.64, -14.925], [-5.858, 12.752, -14.886], [-4.158, 14.706, -14.929], [-6.326, 10.368, -14.954], [-8.05, 8.499, -14.798], [-0.963, 8.22, -14.861], [-3.126, 3.879, -14.773], [-2.059, 13.629, -13.848], [-4.259, 9.327, -13.861], [1.128, 7.267, -13.795], [-4.807, 6.923, -13.776], [-1.051, 2.925, -13.743], [0.62, 4.86, -13.681], [-2.699, 11.28, -13.69], [2.732, 9.228, -13.606], [2.703, 5.778, -13.486], [-2.721, 15.647, -13.5], [-2.79, 7.774, -13.501], [-1.594, 4.983, -13.455], [0.476, 9.284, -13.384], [-4.911, 11.334, -13.383], [0.521, 1.501, -13.326], [-0.675, 12.043, -13.168], [1.88, 10.81, -11.777], [-6.515, 10.788, -11.656], [-2.18, 6.429, -11.576], [-1.975, 10.812, -11.447], [2.209, 6.477, -11.349], [-6.481, 6.516, -11.32], [-2.343, 4.247, -9.987], [2.261, 8.682, -9.982], [-2.006, 8.622, -9.955], [2.013, 4.25, -9.959], [-6.347, 8.721, -9.932], [-2.266, 12.996, -9.869], [-0.154, 4.294, -8.444], [-8.56, 8.656, -8.424], [-4.183, 8.667, -8.41], [-4.464, 12.982, -8.396], [0.116, 8.624, -8.387], [-0.082, 12.979, -8.356], [-0.009, 2.158, -6.882], [-0.006, 6.452, -6.891], [0.002, 10.795, -6.867], [-4.315, 6.509, -6.874], [-4.317, 10.818, -6.877], [-4.333, 15.148, -6.887], [-6.486, 6.486, -5.35], [-6.486, 10.809, -5.35], [2.162, 6.486, -5.35], [-2.162, 2.162, -5.35], [-2.162, 6.486, -5.35], [-2.162, 10.809, -5.35], [-6.486, 8.647, -3.822], [-6.486, 12.971, -3.822], [2.162, 8.647, -3.822], [-2.162, 4.324, -3.822], [-2.162, 8.647, -3.822], [-2.162, 12.971, -3.822], [-4.324, 4.324, -2.293], [-4.324, 8.647, -2.293], [-4.324, 12.971, -2.293], [4.324, 8.647, -2.293], [0.0, 4.324, -2.293], [0.0, 8.647, -2.293], [-4.324, 6.486, -0.764], [-4.324, 10.809, -0.764], [-4.324, 15.133, -0.764], [0.0, 2.162, -0.764], [0.0, 6.486, -0.764], [0.0, 10.809, -0.764], [-2.162, 2.162, 0.764], [-2.162, 6.486, 0.764], [-2.162, 10.809, 0.764], [-6.486, 6.486, 0.764], [-6.486, 10.809, 0.764], [2.162, 6.486, 0.764], [-2.162, 4.324, 2.293], [-2.162, 8.647, 2.293], [-2.162, 12.971, 2.293], [-6.486, 8.647, 2.293], [-6.486, 12.971, 2.293], [2.162, 8.647, 2.293], [4.324, 8.647, 3.822], [0.0, 4.324, 3.822], [0.0, 8.647, 3.822], [0.0, 12.971, 3.822], [-4.324, 8.647, 3.822], [-4.324, 12.971, 3.822], [0.0, 2.162, 5.35], [0.0, 6.486, 5.35], [0.0, 10.809, 5.35], [-4.324, 6.486, 5.35], [-4.324, 10.809, 5.35], [-4.324, 15.133, 5.35], [-6.487, 6.506, 6.877], [-6.485, 10.816, 6.885], [2.164, 6.488, 6.867], [2.161, 10.795, 6.89], [-2.168, 6.472, 6.872], [-2.162, 10.8, 6.88], [-2.213, 12.983, 8.374], [-2.164, 4.319, 8.395], [2.142, 4.344, 8.397], [-2.153, 8.627, 8.396], [2.148, 8.618, 8.417], [-6.482, 8.662, 8.421], [-0.049, 12.925, 9.858], [-0.01, 0.052, 9.929], [0.002, 4.362, 9.944], [-4.3, 8.701, 9.934], [-4.364, 12.998, 9.93], [-0.017, 8.506, 9.962], [-4.284, 6.442, 11.392], [-0.029, 10.739, 11.355], [-0.108, 2.211, 11.46], [-4.298, 10.868, 11.462], [-4.346, 15.197, 11.501], [-0.058, 6.415, 11.61], [-2.127, 14.988, 12.84], [-6.543, 10.763, 12.901], [-2.3, 2.812, 12.96], [2.131, 6.641, 13.111], [-2.332, 5.792, 13.139], [-1.974, 10.906, 13.153], [-7.721, 9.729, 14.829], [-0.336, 11.823, 14.859], [1.848, 8.33, 14.859], [-0.207, 3.996, 14.93], [-2.433, 7.527, 14.934], [-3.441, 10.534, 15.004], [-5.701, 14.015, 14.978], [-2.509, 4.096, 14.959], [-5.73, 6.17, 15.035], [-5.69, 10.561, 15.193], [-0.384, 8.427, 15.179], [1.242, 10.376, 15.263], [-3.628, 14.923, 15.27], [-0.897, 6.014, 15.33], [-4.157, 12.539, 15.396], [-6.317, 8.2, 15.403], [3.336, 9.398, 16.26], [-4.215, 7.17, 16.407], [-4.694, 4.758, 16.381], [1.179, 5.03, 16.437], [0.717, 2.602, 16.458], [-2.076, 11.526, 16.562], [-2.536, 9.119, 16.474], [2.844, 7.021, 16.503], [-1.545, 2.829, 16.526], [0.597, 7.099, 16.56], [-2.64, 13.576, 16.641], [-4.775, 9.235, 16.656], [-2.625, 5.646, 16.638], [-0.467, 10.057, 16.621], [-5.893, 12.168, 16.683], [-3.734, 16.571, 16.692], [-5.247, 6.838, 18.468], [-3.113, 11.162, 18.544], [0.146, 4.68, 18.468], [2.344, 8.974, 18.377], [-2.126, 8.23, 18.491], [0.02, 12.541, 18.444], [-5.391, 14.713, 18.488], [-7.541, 10.396, 18.492], [-5.229, 10.247, 18.591], [-3.065, 14.581, 18.575], [0.196, 8.094, 18.522], [-1.992, 3.776, 18.531], [-6.902, 8.331, 18.611], [-4.763, 12.656, 18.612], [-1.495, 6.167, 18.6], [0.704, 10.489, 18.55], [-3.537, 7.162, 19.964], [-1.354, 11.488, 19.974], [1.86, 5.019, 19.979], [-0.317, 0.685, 19.923], [-0.858, 13.877, 19.998], [-3.028, 9.55, 20.055], [0.187, 3.088, 20.011], [2.356, 7.423, 19.997], [-3.988, 15.926, 20.092], [-6.168, 11.599, 20.094], [-2.886, 5.107, 20.086], [-0.713, 9.429, 20.056], [-5.185, 8.646, 20.116], [-3.023, 12.979, 20.115], [0.217, 6.514, 20.098], [-1.943, 2.195, 20.1], [-2.48, 7.595, 21.967], [-0.316, 11.917, 21.976], [-5.727, 14.061, 21.978], [-7.897, 9.745, 21.953], [-5.595, 6.187, 21.987], [-3.447, 10.513, 22.018], [-0.206, 4.028, 21.997], [1.963, 8.356, 21.988], [-3.59, 14.976, 22.062], [-5.763, 10.646, 22.066], [-2.508, 4.167, 22.076], [-0.345, 8.492, 22.057], [-6.252, 8.242, 22.113], [-4.077, 12.572, 22.123], [-0.841, 6.089, 22.114], [1.322, 10.417, 22.116], [-4.193, 7.253, 23.457], [-2.029, 11.581, 23.47], [1.2, 5.089, 23.47], [3.372, 9.416, 23.46], [-2.524, 9.175, 23.544], [-4.691, 4.863, 23.546], [2.879, 7.017, 23.519], [0.71, 2.687, 23.52], [-4.838, 9.305, 23.582], [-2.676, 13.638, 23.589], [0.566, 7.15, 23.583], [-1.603, 2.826, 23.607], [-3.626, 16.562, 23.628], [-5.795, 12.246, 23.611], [-2.549, 5.768, 23.624], [-0.392, 10.082, 23.618], [-5.242, 6.812, 25.471], [-3.075, 11.152, 25.484], [0.131, 4.673, 25.481], [2.298, 8.992, 25.459], [-2.15, 8.224, 25.54], [0.021, 12.546, 25.526], [-5.358, 14.711, 25.485], [-7.535, 10.383, 25.487], [-5.222, 10.251, 25.549], [-3.062, 14.575, 25.57], [0.156, 8.088, 25.576], [-2.015, 3.768, 25.614], [-6.866, 8.329, 25.656], [-4.721, 12.651, 25.611], [-1.521, 6.163, 25.645], [0.65, 10.481, 25.626], [-3.577, 7.174, 27.05], [-1.371, 11.489, 27.026], [1.877, 5.008, 26.959], [-0.294, 0.662, 26.951], [-0.891, 13.892, 27.054], [-3.054, 9.578, 27.052], [0.175, 3.066, 27.031], [2.363, 7.399, 27.012], [-3.964, 15.903, 27.106], [-6.154, 11.602, 27.044], [-2.895, 5.11, 27.169], [-0.742, 9.413, 27.132], [-5.201, 8.726, 27.2], [-3.023, 12.989, 27.139], [0.225, 6.484, 27.098], [-1.949, 2.138, 27.098]]}}, {"contact_face": "(010)", "contact_strains_percent": [1.9, -5.5], "area_angstrom2": 112.2, "formula": "Ni80P80Te48Zn54", "electron_barrier_eV": 1.03, "hole_barrier_eV": 0.93, "interface_energy_J_per_m2": 1.06, "k_mesh": [4, 2, 1], "largest_force_eV_per_angstrom": 0.066, "relaxation_settled": true, "thickest_mixed_layer_angstrom": 0.0, "contact_atoms": 160, "contact_atoms_over_3.6_angstrom_from_the_semiconductors": 123, "structure_from_the_learned_potential": {"lattice_angstrom": [[4.324, 4.324, 0.0], [-12.971, 12.971, 0.0], [3.234, -2.308, 43.864]], "species": ["P", "P", "P", "P", "P", "P", "P", "P", "Ni", "Ni", "Ni", "Ni", "Ni", "Ni", "Ni", "Ni", "Ni", "Ni", "Ni", "Ni", "Ni", "Ni", "Ni", "Ni", "P", "P", "P", "P", "P", "P", "P", "P", "Zn", "Zn", "Zn", "Zn", "Zn", "Zn", "Te", "Te", "Te", "Te", "Te", "Te", "Zn", "Zn", "Zn", "Zn", "Zn", "Zn", "Te", "Te", "Te", "Te", "Te", "Te", "Zn", "Zn", "Zn", "Zn", "Zn", "Zn", "Te", "Te", "Te", "Te", "Te", "Te", "Zn", "Zn", "Zn", "Zn", "Zn", "Zn", "Te", "Te", "Te", "Te", "Te", "Te", "Zn", "Zn", "Zn", "Zn", "Zn", "Zn", "Te", "Te", "Te", "Te", "Te", "Te", "Zn", "Zn", "Zn", "Zn", "Zn", "Zn", "Te", "Te", "Te", "Te", "Te", "Te", "Zn", "Zn", "Zn", "Zn", "Zn", "Zn", "Te", "Te", "Te", "Te", "Te", "Te", "Zn", "Zn", "Zn", "Zn", "Zn", "Zn", "Te", "Te", "Te", "Te", "Te", "Te", "Zn", "Zn", "Zn", "Zn", "Zn", "Zn", "P", "P", "P", "P", "P", "P", "P", "P", "Ni", "Ni", "Ni", "Ni", "Ni", "Ni", "Ni", "Ni", "Ni", "Ni", "Ni", "Ni", "Ni", "Ni", "Ni", "Ni", "P", "P", "P", "P", "P", "P", "P", "P", "P", "P", "P", "P", "P", "P", "P", "P", "Ni", "Ni", "Ni", "Ni", "Ni", "Ni", "Ni", "Ni", "Ni", "Ni", "Ni", "Ni", "Ni", "Ni", "Ni", "Ni", "P", "P", "P", "P", "P", "P", "P", "P", "P", "P", "P", "P", "P", "P", "P", "P", "Ni", "Ni", "Ni", "Ni", "Ni", "Ni", "Ni", "Ni", "Ni", "Ni", "Ni", "Ni", "Ni", "Ni", "Ni", "Ni", "P", "P", "P", "P", "P", "P", "P", "P", "P", "P", "P", "P", "P", "P", "P", "P", "Ni", "Ni", "Ni", "Ni", "Ni", "Ni", "Ni", "Ni", "Ni", "Ni", "Ni", "Ni", "Ni", "Ni", "Ni", "Ni", "P", "P", "P", "P", "P", "P", "P", "P"], "cartesian_positions_angstrom": [[0.623, 2.219, -15.165], [0.683, 5.592, -15.154], [-2.63, 5.459, -15.139], [-8.947, 15.348, -15.085], [-5.714, 12.086, -15.033], [-2.478, 8.817, -15.062], [-9.105, 11.956, -14.997], [-5.901, 8.644, -14.983], [-1.557, 2.282, -15.113], [-5.831, 14.246, -14.908], [0.652, 7.744, -14.934], [-4.78, 5.562, -14.873], [-11.26, 12.077, -14.852], [-2.622, 10.968, -14.822], [3.897, 4.53, -14.858], [-8.059, 8.783, -14.622], [0.232, 3.886, -13.82], [2.322, 2.802, -13.786], [-7.408, 12.481, -13.689], [-2.996, 7.116, -13.744], [-6.263, 10.389, -13.692], [-4.188, 9.177, -13.7], [-9.483, 13.694, -13.698], [-0.966, 5.928, -13.723], [-1.901, 3.856, -13.507], [2.187, 4.975, -13.493], [-11.679, 13.809, -13.428], [-7.477, 14.65, -13.393], [-0.966, 8.109, -13.407], [-5.117, 7.143, -13.318], [-8.449, 10.526, -13.229], [-4.264, 11.304, -13.179], [-2.356, 10.944, -11.579], [-10.297, 10.787, -11.587], [2.098, 6.503, -11.61], [-2.194, 6.41, -11.536], [-6.288, 10.959, -11.398], [2.035, 2.087, -11.44], [-2.223, 8.714, -10.046], [-6.5, 8.726, -9.95], [-10.725, 12.88, -9.957], [-6.409, 13.063, -9.908], [-2.212, 4.277, -9.908], [2.137, 4.292, -9.931], [-4.32, 8.668, -8.434], [-12.958, 12.919, -8.439], [-0.097, 8.68, -8.425], [-8.608, 12.989, -8.392], [-8.596, 8.67, -8.35], [-0.017, 4.308, -8.374], [-8.637, 10.837, -6.862], [-8.641, 15.13, -6.871], [-4.33, 6.507, -6.898], [-4.319, 10.813, -6.877], [0.002, 2.122, -6.902], [-0.017, 6.499, -6.902], [-2.162, 10.809, -5.35], [-6.486, 10.809, -5.35], [2.162, 6.486, -5.35], [-2.162, 6.486, -5.35], [-6.486, 15.133, -5.35], [2.162, 2.162, -5.35], [-6.486, 8.647, -3.822], [-6.486, 12.971, -3.822], [-2.162, 4.324, -3.822], [-2.162, 8.647, -3.822], [-10.809, 12.971, -3.822], [2.162, 4.324, -3.822], [0.0, 8.647, -2.293], [-4.324, 8.647, -2.293], [4.324, 4.324, -2.293], [0.0, 4.324, -2.293], [-4.324, 12.971, -2.293], [-8.647, 12.971, -2.293], [-4.324, 6.486, -0.764], [-4.324, 10.809, -0.764], [0.0, 2.162, -0.764], [0.0, 6.486, -0.764], [-8.647, 10.809, -0.764], [-8.647, 15.133, -0.764], [2.162, 6.486, 0.764], [-2.162, 6.486, 0.764], [-6.486, 15.133, 0.764], [2.162, 2.162, 0.764], [-2.162, 10.809, 0.764], [-6.486, 10.809, 0.764], [-2.162, 4.324, 2.293], [-2.162, 8.647, 2.293], [-10.809, 12.971, 2.293], [2.162, 4.324, 2.293], [-6.486, 8.647, 2.293], [-6.486, 12.971, 2.293], [4.324, 4.324, 3.822], [0.0, 4.324, 3.822], [-4.324, 12.971, 3.822], [-8.647, 12.971, 3.822], [0.0, 8.647, 3.822], [-4.324, 8.647, 3.822], [0.0, 2.162, 5.35], [0.0, 6.486, 5.35], [-8.647, 10.809, 5.35], [-8.647, 15.133, 5.35], [-4.324, 6.486, 5.35], [-4.324, 10.809, 5.35], [-6.485, 15.126, 6.882], [2.162, 2.088, 6.874], [-2.166, 10.855, 6.865], [-6.481, 10.865, 6.882], [2.162, 6.449, 6.856], [-2.164, 6.488, 6.853], [2.14, 4.27, 8.366], [-2.167, 4.308, 8.365], [-2.188, 8.666, 8.372], [-6.494, 8.697, 8.406], [-10.804, 12.926, 8.458], [-6.455, 13.0, 8.461], [-0.018, 8.638, 9.832], [-0.01, 4.224, 9.877], [-4.337, 8.739, 9.9], [-8.703, 17.179, 9.916], [-8.616, 12.928, 9.992], [-8.606, 8.785, 10.003], [0.059, 6.451, 11.346], [-4.31, 6.502, 11.37], [-0.035, 2.055, 11.416], [-4.276, 10.891, 11.466], [-8.776, 15.074, 11.538], [-8.574, 10.872, 11.667], [-2.085, 6.378, 12.754], [-6.417, 6.517, 12.927], [2.223, 6.374, 13.016], [-10.965, 11.274, 13.04], [-6.302, 11.229, 13.178], [-10.945, 14.769, 13.24], [-5.718, 12.975, 14.813], [-9.015, 12.789, 14.834], [-5.846, 9.517, 14.878], [-8.946, 16.213, 14.93], [0.762, 3.048, 14.926], [-2.412, 9.68, 14.947], [0.904, 6.466, 14.978], [-2.566, 6.288, 14.984], [-11.199, 12.875, 15.015], [-0.318, 1.054, 15.224], [-8.005, 9.611, 15.215], [-1.421, 3.146, 15.253], [-10.054, 10.798, 15.246], [-6.796, 7.544, 15.261], [-4.736, 6.362, 15.309], [-3.523, 4.293, 15.33], [-4.092, 10.089, 16.346], [0.329, 4.724, 16.355], [-9.447, 14.429, 16.35], [-2.962, 7.952, 16.399], [-7.303, 13.362, 16.375], [-6.225, 11.205, 16.395], [-0.812, 6.845, 16.425], [2.418, 3.592, 16.505], [-4.222, 12.255, 16.526], [-7.432, 15.543, 16.554], [1.377, 1.513, 16.574], [-8.374, 11.334, 16.577], [-0.916, 8.999, 16.627], [-5.12, 8.066, 16.631], [-1.815, 4.807, 16.628], [2.368, 5.764, 16.638], [-9.524, 13.414, 18.392], [0.233, 3.703, 18.401], [-3.046, 6.954, 18.445], [-6.302, 10.17, 18.422], [3.475, 3.709, 18.456], [0.219, 6.959, 18.447], [-3.054, 10.2, 18.418], [-6.287, 13.429, 18.405], [0.218, 1.501, 18.491], [-3.027, 4.758, 18.506], [-6.284, 7.983, 18.527], [-9.522, 11.221, 18.489], [-11.64, 12.342, 18.509], [-1.901, 2.634, 18.518], [-5.17, 5.862, 18.51], [-8.418, 9.086, 18.472], [-9.052, 15.056, 19.921], [0.672, 5.338, 19.93], [-2.575, 8.594, 19.943], [-5.82, 11.824, 19.92], [-7.927, 12.947, 19.918], [1.812, 3.228, 19.936], [-1.435, 6.484, 19.958], [-4.689, 9.717, 19.944], [-6.858, 15.053, 19.997], [2.873, 5.35, 20.011], [-0.377, 8.596, 20.023], [-3.632, 11.826, 20.015], [-11.155, 14.006, 20.001], [-1.431, 4.292, 20.019], [-4.684, 7.525, 20.034], [-7.928, 10.751, 20.001], [-9.027, 12.903, 21.872], [0.684, 3.191, 21.875], [-2.552, 6.437, 21.917], [-5.782, 9.666, 21.913], [-9.008, 16.175, 21.868], [0.7, 6.454, 21.894], [-2.529, 9.684, 21.92], [-5.766, 12.918, 21.889], [-11.219, 12.911, 21.96], [-1.502, 3.19, 21.98], [-4.74, 6.427, 22.006], [-7.976, 9.661, 21.976], [-10.087, 10.791, 21.96], [-0.368, 1.072, 21.97], [-3.613, 4.319, 22.0], [-6.848, 7.552, 21.991], [-9.488, 14.517, 23.364], [0.231, 4.79, 23.39], [-3.005, 8.032, 23.444], [-6.243, 11.274, 23.418], [2.353, 3.665, 23.366], [-0.897, 6.906, 23.426], [-4.134, 10.142, 23.432], [-7.374, 13.385, 23.39], [-7.376, 15.573, 23.453], [2.338, 5.854, 23.477], [-0.889, 9.102, 23.529], [-4.131, 12.335, 23.49], [1.295, 1.56, 23.453], [-1.961, 4.795, 23.508], [-5.199, 8.03, 23.519], [-8.436, 11.269, 23.475], [-9.519, 13.415, 25.314], [0.16, 3.702, 25.352], [-3.08, 6.928, 25.426], [-6.279, 10.166, 25.394], [3.453, 3.727, 25.316], [0.175, 6.96, 25.407], [-3.043, 10.181, 25.415], [-6.256, 13.442, 25.347], [0.175, 1.507, 25.387], [-3.073, 4.737, 25.466], [-6.287, 7.978, 25.493], [-9.534, 11.222, 25.437], [-11.649, 12.36, 25.396], [-1.944, 2.631, 25.433], [-5.171, 5.872, 25.521], [-8.394, 9.114, 25.446], [-9.049, 15.097, 26.807], [0.652, 5.348, 26.882], [-2.592, 8.582, 26.934], [-5.804, 11.853, 26.877], [-7.922, 12.974, 26.83], [1.784, 3.238, 26.818], [-1.489, 6.449, 26.945], [-4.708, 9.702, 26.951], [-6.848, 15.11, 26.953], [2.852, 5.347, 26.916], [-0.398, 8.569, 27.0], [-3.624, 11.823, 26.963], [-11.16, 14.035, 26.842], [-1.463, 4.258, 26.959], [-4.726, 7.493, 27.086], [-7.916, 10.774, 26.959]]}, "structure_relaxed_in_r2scan": {"lattice_angstrom": [[4.324, 4.324, 0.0], [-12.971, 12.971, 0.0], [3.265, -2.308, 43.91]], "species": ["P", "P", "P", "P", "P", "P", "P", "P", "Ni", "Ni", "Ni", "Ni", "Ni", "Ni", "Ni", "Ni", "Ni", "Ni", "Ni", "Ni", "Ni", "Ni", "Ni", "Ni", "P", "P", "P", "P", "P", "P", "P", "P", "Zn", "Zn", "Zn", "Zn", "Zn", "Zn", "Te", "Te", "Te", "Te", "Te", "Te", "Zn", "Zn", "Zn", "Zn", "Zn", "Zn", "Te", "Te", "Te", "Te", "Te", "Te", "Zn", "Zn", "Zn", "Zn", "Zn", "Zn", "Te", "Te", "Te", "Te", "Te", "Te", "Zn", "Zn", "Zn", "Zn", "Zn", "Zn", "Te", "Te", "Te", "Te", "Te", "Te", "Zn", "Zn", "Zn", "Zn", "Zn", "Zn", "Te", "Te", "Te", "Te", "Te", "Te", "Zn", "Zn", "Zn", "Zn", "Zn", "Zn", "Te", "Te", "Te", "Te", "Te", "Te", "Zn", "Zn", "Zn", "Zn", "Zn", "Zn", "Te", "Te", "Te", "Te", "Te", "Te", "Zn", "Zn", "Zn", "Zn", "Zn", "Zn", "Te", "Te", "Te", "Te", "Te", "Te", "Zn", "Zn", "Zn", "Zn", "Zn", "Zn", "P", "P", "P", "P", "P", "P", "P", "P", "Ni", "Ni", "Ni", "Ni", "Ni", "Ni", "Ni", "Ni", "Ni", "Ni", "Ni", "Ni", "Ni", "Ni", "Ni", "Ni", "P", "P", "P", "P", "P", "P", "P", "P", "P", "P", "P", "P", "P", "P", "P", "P", "Ni", "Ni", "Ni", "Ni", "Ni", "Ni", "Ni", "Ni", "Ni", "Ni", "Ni", "Ni", "Ni", "Ni", "Ni", "Ni", "P", "P", "P", "P", "P", "P", "P", "P", "P", "P", "P", "P", "P", "P", "P", "P", "Ni", "Ni", "Ni", "Ni", "Ni", "Ni", "Ni", "Ni", "Ni", "Ni", "Ni", "Ni", "Ni", "Ni", "Ni", "Ni", "P", "P", "P", "P", "P", "P", "P", "P", "P", "P", "P", "P", "P", "P", "P", "P", "Ni", "Ni", "Ni", "Ni", "Ni", "Ni", "Ni", "Ni", "Ni", "Ni", "Ni", "Ni", "Ni", "Ni", "Ni", "Ni", "P", "P", "P", "P", "P", "P", "P", "P"], "cartesian_positions_angstrom": [[0.605, 2.2, -15.155], [0.701, 5.61, -15.146], [-2.639, 5.445, -15.134], [-8.974, 15.333, -15.067], [-5.742, 12.081, -15.02], [-2.474, 8.813, -15.046], [-9.134, 11.924, -14.973], [-5.92, 8.653, -14.981], [-1.578, 2.298, -15.091], [-5.876, 14.232, -14.888], [0.636, 7.761, -14.927], [-4.802, 5.563, -14.88], [-11.298, 12.062, -14.836], [-2.634, 10.978, -14.853], [3.865, 4.517, -14.912], [-8.085, 8.765, -14.592], [0.21, 3.904, -13.878], [2.277, 2.784, -13.766], [-7.452, 12.469, -13.697], [-3.015, 7.114, -13.743], [-6.267, 10.399, -13.665], [-4.207, 9.168, -13.714], [-9.513, 13.701, -13.672], [-0.976, 5.944, -13.717], [-1.91, 3.878, -13.495], [2.178, 4.953, -13.498], [-11.723, 13.78, -13.433], [-7.498, 14.626, -13.366], [-0.975, 8.111, -13.392], [-5.124, 7.136, -13.314], [-8.448, 10.498, -13.201], [-4.234, 11.286, -13.206], [-2.368, 10.981, -11.57], [-10.302, 10.778, -11.585], [2.092, 6.511, -11.653], [-2.186, 6.46, -11.532], [-6.378, 10.961, -11.39], [2.24, 2.089, -11.462], [-2.228, 8.736, -10.033], [-6.497, 8.74, -9.917], [-10.699, 12.892, -9.967], [-6.394, 13.064, -9.888], [-2.211, 4.307, -9.921], [2.172, 4.296, -9.936], [-4.312, 8.672, -8.421], [-12.937, 12.933, -8.442], [-0.086, 8.687, -8.43], [-8.595, 12.989, -8.389], [-8.594, 8.668, -8.336], [-0.009, 4.307, -8.396], [-8.635, 10.84, -6.851], [-8.637, 15.136, -6.869], [-4.329, 6.509, -6.884], [-4.318, 10.813, -6.859], [0.007, 2.131, -6.896], [-0.013, 6.499, -6.902], [-2.162, 10.809, -5.35], [-6.486, 10.809, -5.35], [2.162, 6.486, -5.35], [-2.162, 6.486, -5.35], [-6.486, 15.133, -5.35], [2.162, 2.162, -5.35], [-6.486, 8.647, -3.822], [-6.486, 12.971, -3.822], [-2.162, 4.324, -3.822], [-2.162, 8.647, -3.822], [-10.809, 12.971, -3.822], [2.162, 4.324, -3.822], [0.0, 8.647, -2.293], [-4.324, 8.647, -2.293], [4.324, 4.324, -2.293], [0.0, 4.324, -2.293], [-4.324, 12.971, -2.293], [-8.647, 12.971, -2.293], [-4.324, 6.486, -0.764], [-4.324, 10.809, -0.764], [0.0, 2.162, -0.764], [0.0, 6.486, -0.764], [-8.647, 10.809, -0.764], [-8.647, 15.133, -0.764], [2.162, 6.486, 0.764], [-2.162, 6.486, 0.764], [-6.486, 15.133, 0.764], [2.162, 2.162, 0.764], [-2.162, 10.809, 0.764], [-6.486, 10.809, 0.764], [-2.162, 4.324, 2.293], [-2.162, 8.647, 2.293], [-10.809, 12.971, 2.293], [2.162, 4.324, 2.293], [-6.486, 8.647, 2.293], [-6.486, 12.971, 2.293], [4.324, 4.324, 3.822], [0.0, 4.324, 3.822], [-4.324, 12.971, 3.822], [-8.647, 12.971, 3.822], [0.0, 8.647, 3.822], [-4.324, 8.647, 3.822], [0.0, 2.162, 5.35], [0.0, 6.486, 5.35], [-8.647, 10.809, 5.35], [-8.647, 15.133, 5.35], [-4.324, 6.486, 5.35], [-4.324, 10.809, 5.35], [-6.485, 15.135, 6.886], [2.162, 2.088, 6.881], [-2.164, 10.857, 6.873], [-6.481, 10.864, 6.883], [2.162, 6.449, 6.866], [-2.163, 6.492, 6.863], [2.141, 4.27, 8.367], [-2.168, 4.311, 8.364], [-2.183, 8.673, 8.373], [-6.488, 8.701, 8.399], [-10.802, 12.931, 8.455], [-6.447, 13.004, 8.438], [-0.017, 8.65, 9.844], [-0.014, 4.223, 9.884], [-4.333, 8.759, 9.906], [-8.707, 17.171, 9.929], [-8.597, 12.95, 9.982], [-8.604, 8.791, 9.994], [0.076, 6.455, 11.351], [-4.303, 6.526, 11.37], [-0.016, 2.058, 11.418], [-4.267, 10.912, 11.462], [-8.739, 15.073, 11.54], [-8.558, 10.884, 11.627], [-2.073, 6.425, 12.746], [-6.403, 6.554, 12.928], [2.241, 6.376, 13.023], [-10.912, 11.388, 12.997], [-6.31, 11.241, 13.174], [-10.926, 14.687, 13.262], [-5.727, 12.985, 14.796], [-9.012, 12.781, 14.789], [-5.86, 9.522, 14.862], [-8.953, 16.216, 14.895], [0.748, 3.066, 14.896], [-2.425, 9.668, 14.917], [0.891, 6.462, 14.989], [-2.587, 6.293, 14.968], [-11.197, 12.871, 14.975], [-0.314, 1.054, 15.228], [-8.013, 9.603, 15.209], [-1.431, 3.138, 15.219], [-10.062, 10.79, 15.233], [-6.801, 7.538, 15.242], [-4.753, 6.346, 15.292], [-3.523, 4.296, 15.33], [-4.105, 10.074, 16.322], [0.334, 4.716, 16.376], [-9.433, 14.427, 16.308], [-2.964, 7.943, 16.394], [-7.3, 13.355, 16.396], [-6.229, 11.198, 16.369], [-0.817, 6.834, 16.413], [2.426, 3.577, 16.479], [-4.239, 12.249, 16.503], [-7.451, 15.551, 16.525], [1.386, 1.526, 16.54], [-8.384, 11.351, 16.534], [-0.942, 8.997, 16.603], [-5.128, 8.064, 16.603], [-1.812, 4.8, 16.6], [2.371, 5.758, 16.615], [-9.536, 13.404, 18.372], [0.215, 3.686, 18.412], [-3.074, 6.935, 18.444], [-6.31, 10.151, 18.404], [3.484, 3.713, 18.443], [0.234, 6.954, 18.439], [-3.047, 10.203, 18.413], [-6.271, 13.439, 18.401], [0.225, 1.487, 18.48], [-3.026, 4.735, 18.492], [-6.281, 7.963, 18.521], [-9.51, 11.21, 18.482], [-11.628, 12.336, 18.499], [-1.889, 2.626, 18.519], [-5.164, 5.847, 18.515], [-8.403, 9.074, 18.476], [-9.073, 15.06, 19.908], [0.653, 5.337, 19.938], [-2.593, 8.594, 19.938], [-5.838, 11.83, 19.91], [-7.943, 12.958, 19.898], [1.796, 3.239, 19.941], [-1.453, 6.486, 19.938], [-4.703, 9.726, 19.933], [-6.864, 15.047, 19.984], [2.867, 5.34, 20.008], [-0.387, 8.581, 20.017], [-3.639, 11.817, 20.013], [-11.153, 14.008, 19.998], [-1.443, 4.285, 20.027], [-4.693, 7.523, 20.036], [-7.927, 10.759, 19.997], [-9.035, 12.901, 21.875], [0.678, 3.19, 21.888], [-2.553, 6.435, 21.922], [-5.788, 9.662, 21.921], [-9.01, 16.177, 21.876], [0.706, 6.457, 21.912], [-2.524, 9.686, 21.927], [-5.763, 12.918, 21.897], [-11.232, 12.912, 21.971], [-1.512, 3.197, 22.006], [-4.749, 6.435, 22.02], [-7.987, 9.663, 21.975], [-10.095, 10.799, 21.959], [-0.371, 1.084, 21.97], [-3.621, 4.329, 21.996], [-6.858, 7.558, 21.998], [-9.475, 14.51, 23.383], [0.24, 4.78, 23.41], [-2.996, 8.024, 23.448], [-6.231, 11.265, 23.436], [2.358, 3.651, 23.378], [-0.89, 6.892, 23.439], [-4.126, 10.131, 23.445], [-7.369, 13.369, 23.386], [-7.371, 15.56, 23.465], [2.346, 5.843, 23.497], [-0.892, 9.094, 23.538], [-4.129, 12.33, 23.505], [1.298, 1.551, 23.468], [-1.959, 4.794, 23.524], [-5.196, 8.031, 23.53], [-8.431, 11.264, 23.481], [-9.525, 13.408, 25.34], [0.159, 3.698, 25.381], [-3.087, 6.928, 25.44], [-6.291, 10.159, 25.423], [3.461, 3.726, 25.342], [0.187, 6.963, 25.428], [-3.042, 10.186, 25.438], [-6.257, 13.428, 25.362], [0.182, 1.484, 25.423], [-3.06, 4.725, 25.514], [-6.273, 7.964, 25.522], [-9.526, 11.204, 25.462], [-11.632, 12.342, 25.412], [-1.926, 2.626, 25.47], [-5.16, 5.858, 25.554], [-8.383, 9.097, 25.493], [-9.061, 15.104, 26.844], [0.645, 5.359, 26.915], [-2.603, 8.596, 26.963], [-5.819, 11.858, 26.917], [-7.934, 12.977, 26.848], [1.78, 3.25, 26.842], [-1.494, 6.473, 26.958], [-4.726, 9.712, 26.969], [-6.863, 15.073, 26.956], [2.842, 5.337, 26.953], [-0.416, 8.563, 27.04], [-3.629, 11.801, 27.002], [-11.151, 14.038, 26.879], [-1.444, 4.273, 26.995], [-4.704, 7.509, 27.097], [-7.914, 10.784, 27.0]]}}], "notes_on_the_results": {"notes": ["the search could add or remove atoms at the chemical potentials given, as if from a reservoir, and the interface energy includes what that gained; had the two crystals been their only source, with pure elements left over, the same cells would give 1.39 J/m², or less if those elements reacted in turn", "the calculated gap is 0.2 to 0.4 eV narrower than the measured one"]}, "run_times": ["structure search with the learned potential PET-MAD, 3 runs (189 to 262 atoms): 1,091 to 1,409 s each on 16 vCPUs (AMD EPYC).", "r²SCAN relaxation in our DFT code (189 atoms): 251 s on 16 vCPUs (AMD EPYC).", "r²SCAN single point in our DFT code (189 atoms): 1,033 s on 60 vCPUs (Intel Xeon).", "r²SCAN relaxation in our DFT code, 2 runs (262 atoms): 339 to 652 s each on 60 vCPUs (Intel Xeon).", "r²SCAN single point in our DFT code, 2 runs (262 atoms): 316 to 340 s each on 60 vCPUs (Intel Xeon)."]}